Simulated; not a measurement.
{"formula": "C8H20Cl4N2Pb", "space_group": "P2_1/c", "property": "point defect", "of": {"defect": "N vacancy"}, "method": {"name": "HSE06 supercell at one k-point, with the atoms held where r²SCAN+rVV10 left them after a search in PBEsol, and corrected for its size", "program": "VASP 6.6.1, with our DFT code for the band gap and the permittivities, and pydefect 0.10.1 for the correction", "known_error": "Seven anion vacancies' levels were 0.5 eV from measured ones on average."}, "notes": ["Charges from +3 to −1 were calculated, in a supercell of 140 atoms whose images lie 11.1 Å apart. There, at one mean-value k-point, away from Γ, VASP relaxed 15 defect structures with PBEsol, and then, with r²SCAN+rVV10, the best at each charge that the defect held. A relaxation stops, often at its first step in the second functional, once it is predicted to gain under 4 meV more in the first or 8 meV in the second, and that gain is counted. One that runs out of steps may have up to 50 meV left. The size correction (after Kumagai and Oba) uses a static permittivity taken as 4.4 to 8.5 by axis. In our DFT code's perturbation theory with r²SCAN a polar vibration is imaginary, at 24i cm⁻¹, so the crystal has no static permittivity of its own, and that vibration is taken as real and very soft.", "Only the nearest neighbours are listed, so longer bonds may be left out.", "In such a compound of Pb, HSE06's gap may be too wide as well as too narrow, and the levels' depths err with it.", "The remaining notes are on the crystal's structure and ground state.", "Without spin–orbit coupling, the gap in r²SCAN+rVV10 of a halide of Tl or Pb is typically about 10% too narrow.", "With spin–orbit coupling a gap in r²SCAN+rVV10 is usually too narrow, so it needn't be nearer the real one than the gap without."], "caution": "Some of these results are doubtful; see the notes after them.", "values": {"host_band_gap_eV": 3.9, "stable_charges": [1, -1], "transition_levels": [{"charges": "+1/-1", "above_valence_band_eV": 1.1, "below_conduction_band_eV": 2.8}]}, "structure": {"cell": {"a": 12.918, "b": 7.61, "c": 8.031, "beta": 107.19}, "sites": [["N", "4e", 0.1915, 0.0264, 0.5289], ["H", "4e", 0.1252, 0.5235, 0.059], ["H", "4e", 0.178, 0.0255, 0.3956], ["H", "4e", 0.2014, 0.157, 0.5683], ["H", "4e", 0.2682, 0.7165, 0.0946], ["H", "4e", 0.3298, 0.618, 0.4059], ["H", "4e", 0.3404, 0.1006, 0.8361], ["H", "4e", 0.3945, 0.1088, 0.5394], ["H", "4e", 0.4118, 0.6057, 0.9652], ["H", "4e", 0.481, 0.7075, 0.2789], ["H", "4e", 0.4739, 0.5117, 0.6758], ["Pb", "2a", 0, 0, 0], ["C", "4e", 0.2898, 0.5778, 0.1153], ["C", "4e", 0.3492, 0.5379, 0.307], ["C", "4e", 0.3933, 0.5314, 0.0687], ["C", "4e", 0.4562, 0.57, 0.2614], ["Cl", "4e", 0.0433, 0.6917, 0.2179], ["Cl", "4e", 0.2253, 0.0748, 0.1506]], "relaxed_in": "r²SCAN+rVV10", "starting_structure": "a measured one from the Crystallography Open Database"}, "ground_state": {"method": "r²SCAN+rVV10", "program": "our DFT code", "energy_above_hull_meV_per_atom": 116, "magnetic_order": "none"}, "notes_on_the_results": {"notes": ["By its imaginary polar vibration the perfect crystal would distort at 0 K, and these numbers are for the undistorted form.", "VASP then ran HSE06 on four of the defect's structures and on the perfect cell, with the atoms held. Those are the states that were stable in r²SCAN or might become so, and the hybrid hasn't tested any other charge. The valence-band top is the perfect cell's highest level, moved by r²SCAN's step from its k-point to the true top, and the gap of 3.9 eV is HSE06's by our DFT code. These values leave out spin–orbit coupling, which narrows the ground state's gap by 0.84 eV.", "As the Fermi level rises through the gap, the defect's charge goes from +1 to −1. (+1/−1) lies 1.10 eV above the valence-band top and 2.80 eV below the conduction-band bottom. It takes more than one electron at once (negative U), and there the charge 0 lies 0.87 eV higher.", "Counting from the valence-band top, the study from r²SCAN+rVV10's energies, in the same gap, has (+1/−1) at 0.89 eV.", "At a charge of +1, one H atom nearby moves 1.1 Å away from the site, and then has 1 Cl at 1.33 Å, while 2 other H atoms move 1.0 Å, and 6 atoms have between them formed 1 C–H bond of 1.10 Å and 2 Cl–H bonds of 1.32 Å. At a charge of −1, one H atom nearby moves 1.4 Å away from the site, and then has 1 H at 0.75 Å, while 2 other H atoms move 1.1 to 1.3 Å, and 4 atoms have between them formed 1 H–H bond of 0.75 Å and 1 C–H bond of 1.08 Å."]}, "run_times": {"this_property": ["Our DFT code, r²SCAN single point, 2 runs (70 atoms): 8 s (12 k-points) and 20 s (60 k-points) on 16 vCPUs (AMD EPYC).", "Our DFT code, r²SCAN single point with band energies, 2 runs (70 atoms, 12 k-points): 11 s (bands at 10 k-points) and 22 s (bands at 44 k-points) on 16 vCPUs (AMD EPYC).", "Our DFT code, HSE06 single point with band energies (70 atoms, 12 k-points, bands at 1 k-point): 2.5 min on 32 vCPUs (AMD EPYC).", "Our DFT code, r²SCAN single point with band energies (70 atoms, 24 k-points, bands at 4 k-points): 26 s on 16 vCPUs (Intel Xeon).", "Our DFT code, r²SCAN DFPT Γ-point phonons, permittivity and Born charges with their ground state (70 atoms, 12 k-points, further k-points of its own for the field's response): 2.1 min on 16 vCPUs (AMD EPYC).", "pydefect, finite-size charge corrections, 27 runs: 2 to 8 s each on 4 vCPUs, summing to 1.7 min.", "Its runs, timed or not, include those on the perfect crystal, and the semilocal search for the defect's structures."]}}